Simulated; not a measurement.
{"formula": "Ba2CaIn3Sn4", "space_group": "P-4m2", "property": "Bader charges", "method": {"name": "r²SCAN, with Bader's analysis of the density", "program": "our DFT code", "known_error": "In our tests on over 100 crystals, our DFT code's and VASP's mean charges of an element differed by 0.01 e in the median, and by about 0.3 e at most, in perchlorates, where our DFT code's match a calculation with all the electrons."}, "notes": ["Sites are numbered by element in the order of the structure's list, and are given only where an element's atoms differ by 0.05 e or more.", "A Bader charge is not an oxidation state: in a salt it's usually smaller, and in an alloy it also counts how the atoms share the space.", "Our own script averages the atoms' charges, and gives any maximum of the density on a bond between two like atoms of a non-metal or metalloid to those atoms.", "Electrons between the atoms, as in an electride, count as an atom's unless the density has a maximum there.", "The values leave out spin–orbit coupling."], "values": {"mean_charges_e": {"Ba": 1.27, "Ca": 1.33, "In": -0.22, "Sn": -0.8}, "charges_of_unlike_sites_e": {"In1": -0.34, "In2": -0.17, "Sn1": -0.4, "Sn2": -0.44, "Sn3": -1.18}, "mean_basin_volumes_Å3": {"Ba": 31.5, "Ca": 16.0, "In": 31.2, "Sn": 38.2}}, "structure": {"cell": {"a": 5.019, "c": 12.924}, "sites": [["Ba", "2g", 0, 0.5, 0.2635], ["Ca", "1a", 0, 0, 0], ["In", "1b", 0.5, 0.5, 0], ["In", "2g", 0, 0.5, 0.6287], ["Sn", "1c", 0.5, 0.5, 0.5], ["Sn", "1d", 0, 0, 0.5], ["Sn", "2g", 0, 0.5, 0.8546]], "relaxed_in": "r²SCAN", "starting_structure": "a calculated one from the Alexandria database"}, "ground_state": {"method": "r²SCAN", "program": "our DFT code", "energy_above_hull_meV_per_atom": 89, "magnetic_order": "none"}, "run_times": {"this_property": ["Our DFT code, r²SCAN single point with Bader charges (10 atoms, 294 k-points): 53 s on 4 vCPUs (Intel Xeon)."]}}